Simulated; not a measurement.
{"formula": "LaNi2P4", "space_group": "I4/mmm", "property": "plasma frequency and Fermi velocity", "method": {"name": "r²SCAN", "program": "The DFT code and BoltzTraP2 26.3.1", "known_error": "In our tests on 28 metals, its plasma frequencies missed the measured ones by 13% in the median and were mostly too high, most of all in the magnets Fe and FeSn, at 1.7 and 2.6 times the measured."}, "notes": ["BoltzTraP2 interpolated the bands from 405 irreducible k-points. The sums over the Fermi surface are at 300 K, without spin–orbit coupling. The plasma frequency is Drude's, unscreened. All electrons are taken to have one mean free path λ, which isn't calculated. Correlations that make electrons heavier are left out."], "values": {"plasma_frequency_eV": 3.38, "rms_fermi_velocity_1e5_m_per_s": 5.46, "resistivity_times_mean_free_path_1e-16_ohm_m2": 24.1, "lowest_plasma_frequency_eV": 2.67, "highest_plasma_frequency_eV": 3.69, "resistivity_times_mean_free_path_along_best_axis_1e-16_ohm_m2": 20.4, "resistivity_times_mean_free_path_along_worst_axis_1e-16_ohm_m2": 37.6}, "structure": {"cell": {"a": 6.553, "c": 5.428}, "sites": [["La", "2a", 0, 0, 0], ["Ni", "4d", 0, 0.5, 0.25], ["P", "8j", 0.2616, 0.5, 0]], "relaxed_in": "r²SCAN", "starting_structure": "a calculated one from the Alexandria database"}, "ground_state": {"method": "r²SCAN", "program": "dft", "energy_above_hull_meV_per_atom": 45, "magnetic_order": "none"}, "notes_on_the_results": {"notes": ["The plasma frequency is 3.69 eV in the ab plane and 2.67 along c, with a root mean square of 3.38. On their own k-mesh, these sums have 0.24 states per eV and atom at the Fermi level.", "The resistivity times λ is 20.4 × 10⁻¹⁶ Ω m² in the ab plane and 37.6 along c, with a harmonic mean of 24.1."]}, "run_times": {"this_property": ["r²SCAN single point with band energies, 2 runs (7 atoms, 360 k-points): 12 s (bands at 75 k-points) and 17 s (bands at 163 k-points) on 4 vCPUs (AMD EPYC).", "r²SCAN single point with band energies, 3 runs (7 atoms, 360 k-points): from 10 s to 12 s (both of those: bands at 320 k-points) on 16 vCPUs (AMD EPYC), summing to 34 s.", "BoltzTraP2, band interpolation and Boltzmann transport, 3 runs (7 atoms, 4 bands): from 4 s (405 irreducible k-points) to 6 s (75 irreducible k-points) on 4 vCPUs, summing to 15 s.", "Together these used 12 vCPU-minutes."]}}